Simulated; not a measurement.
{"formula": "Nb21S8", "space_group": "I4/m", "property": "lattice thermal conductivity", "of": {"temperature_K": 600}, "method": {"name": "the phonons' Boltzmann equation with three-phonon, four-phonon and isotope scattering but none by electrons, and wave-like tunnelling between branches, on forces from r²SCAN", "program": "The DFT code, phono3py 4.13 and FourPhonon 1.3, with our own scripts for the force constants", "known_error": "In our test on six metals, against the lattice's part in published calculations that have the electrons' scattering, three came within 15% and three were about 2 to 4 times too high, and four carbides and nitrides that we checked for their high values were 4 to 9 times too high."}, "notes": ["The conductivity is a mean over directions, for the perfect lattice as it is at 0 K, whether or not that survives to this temperature.", "The force constants were fitted to the forces in 50 randomly displaced supercells, without the long-range forces of Born charges, which need a gap.", "In r²SCAN the crystal has no gap, or one of under 0.1 eV. Heat that electrons carry, which is most of a good metal's, is left out, and so is their scattering of phonons. In our test, InAs, InSb and black phosphorus, whose calculated gaps are under 0.1 eV, came within 13% of their measured conductivities. Cu, TiC and θ-TaN came within 15% of the lattice's part in published calculations that have that scattering, but W was 4 times as high. Al was about 2 to 3.5 times as high as published even without it. TiN, HfN, TaC and NbC, which were checked for their high values, were 4 to 9 times as high as published lattice parts.", "The strongest bonds set the cubic forces' share, which says little of a loosely held atom.", "The carriers' medians are weighted by the heat that each mode carries, and that of the free path needn't be the product of the other two. These medians follow whichever modes still carry the heat, so more scattering can raise them.", "The carriers' speed along a direction is only its part that way, and the figures that name no direction are of the mean.", "Branches are counted from the lowest at each wavevector.", "The phonons' mesh has 198 wavevectors, and a listed mode's share of the heat is that of all its equivalent wavevectors together. The modes nearest Γ also stand for the longer waves that the mesh misses, so their shares, and those of the lowest frequencies, depend on the mesh.", "Tunnelling between branches is in the conductivity, and is left out of the shares of the heat and of the medians.", "The grains' walls are taken to scatter every phonon. The values by axis within one grain have the bulk crystal's tunnelling.", "An element's sites are numbered in the order in which the structure lists them.", "The heat capacity and the diffusivity too are the vibrations' alone.", "The supercells' electrons are smeared by 0.2 eV, which weakens any anomaly that comes from the Fermi surface.", "Wavevectors q are in the reciprocal axes of the conventional cell."], "structure": {"cell": {"a": 16.84, "c": 3.369}, "sites": [["Nb", "2a", 0, 0, 0], ["Nb", "8h", 0.0198, 0.2775, 0], ["Nb", "8h", 0.0816, 0.5497, 0], ["Nb", "8h", 0.1852, 0.3838, 0], ["Nb", "8h", 0.1909, 0.8015, 0], ["Nb", "8h", 0.3656, 0.4516, 0], ["S", "8h", 0.0643, 0.1371, 0], ["S", "8h", 0.2129, 0.6356, 0]], "relaxed_in": "r²SCAN", "starting_structure": "a calculated one from the Materials Project"}, "values": {"conductivity_W_per_m_K": 4.0, "conductivity_by_axis_W_per_m_K": {"a": 2.5, "b": 2.5, "c": 6.9}, "isotopically_pure_conductivity_W_per_m_K": 4.0, "conductivity_in_100_nm_grains_W_per_m_K": 3.1, "conductivity_by_axis_within_one_100_nm_grain_W_per_m_K": {"a": 1.8, "b": 1.8, "c": 5.7}, "frequency_below_which_heat_is_carried_in_100_nm_grains_cm-1": {"50%": 90, "90%": 150}, "percent_of_heat_by_the_lowest_three_branches_in_100_nm_grains": 38, "lattice_thermal_diffusivity_mm2_per_s": 1.6, "isochoric_heat_capacity_MJ_per_m3_K": 2.45, "heat_carriers": {"median_free_path_nm": 17, "median_speed_km_per_s": 2.9, "median_lifetime_ps": 6.0, "percent_of_heat_capacity_that_carries_half_the_heat": 1.2}, "heat_carriers_along_the_best_direction": {"median_speed_km_per_s": 2.2, "median_lifetime_ps": 5.0, "percent_of_heat_capacity_that_carries_half_the_heat": 1.9}, "heat_carriers_along_the_worst_direction": {"median_speed_km_per_s": 2.5, "median_lifetime_ps": 9.0, "percent_of_heat_capacity_that_carries_half_the_heat": 0.2}, "frequency_below_which_heat_is_carried_cm-1": {"50%": 78, "90%": 142}, "percent_of_heat_by_frequency_cm-1": {"0 to 40": 14, "40 to 60": 20, "60 to 80": 19, "80 to 100": 14, "100 to 120": 14, "120 to 140": 8, "140 to 160": 5, "160 to 180": 3, "over 180": 3}, "percent_of_heat_by_branch": {"1": 13, "2": 18, "3": 14, "4": 11, "5": 3, "6": 6, "7 to 87": 35}, "modes_that_carry_the_most_heat": [{"branch": 3, "at": "q = (1/3, 0, 0)", "equivalent_wavevectors": 4, "frequency_cm-1": 41, "speed_km_per_s": 6.0, "lifetime_ps": 23, "percent_of_heat": 6.3}, {"branch": 4, "at": "q = (1/3, 0, 1/11)", "equivalent_wavevectors": 8, "frequency_cm-1": 68, "speed_km_per_s": 5.7, "lifetime_ps": 9.1, "percent_of_heat": 4.8}, {"branch": 3, "at": "q = (0, 0, 1/11)", "equivalent_wavevectors": 2, "frequency_cm-1": 56, "speed_km_per_s": 6.0, "lifetime_ps": 17, "percent_of_heat": 3.5}, {"branch": 6, "at": "q = (1/3, 1/3, 1/11)", "equivalent_wavevectors": 8, "frequency_cm-1": 78, "speed_km_per_s": 5.2, "lifetime_ps": 8.8, "percent_of_heat": 3.3}, {"branch": 2, "at": "q = (1/3, 0, 1/11)", "equivalent_wavevectors": 8, "frequency_cm-1": 38, "speed_km_per_s": 3.3, "lifetime_ps": 16, "percent_of_heat": 2.9}, {"branch": 2, "at": "q = (1/3, 0, 0)", "equivalent_wavevectors": 4, "frequency_cm-1": 22, "speed_km_per_s": 3.3, "lifetime_ps": 33, "percent_of_heat": 2.8}, {"branch": 4, "at": "q = (1/3, 1/3, 0)", "equivalent_wavevectors": 4, "frequency_cm-1": 57, "speed_km_per_s": 5.3, "lifetime_ps": 11, "percent_of_heat": 2.1}, {"branch": 1, "at": "q = (1/3, 0, 1/11)", "equivalent_wavevectors": 8, "frequency_cm-1": 37, "speed_km_per_s": 3.3, "lifetime_ps": 11, "percent_of_heat": 1.9}], "heat_capacity_weighted_anharmonic_linewidth_percent_of_frequency": 1.7, "cubic_forces_at_classical_thermal_displacements_percent_of_harmonic": 21, "four_phonon_percent_of_heat_carrying_phonons_scattering": 8, "tunnelling_percent_of_conductivity": 8}, "ground_state": {"method": "r²SCAN", "program": "dft", "energy_above_hull_meV_per_atom": 7, "magnetic_order": "none"}, "notes_on_the_results": {"notes": ["The conductivity would be 9% higher without four-phonon scattering, and 2% lower in the relaxation-time approximation.", "Our own correction for the longest sound waves, which phono3py's mesh samples poorly, gives 12% of the conductivity.", "Tunnelling isn't calculated again for the mean values without four-phonon scattering, with one isotope of each element and in grains, but is held at 0.31 W/(m K).", "By the fitted force constants, the lowest optical mode at Γ is 68 cm⁻¹, moving the atoms mostly perpendicular to c, with 90% of its kinetic energy on Nb (52% on Nb2 and 23% on Nb4) and 10% on S; and the lowest mode of the waves that double the cell, at q = (1/2, 1/2, 0), is 39 cm⁻¹, moving the atoms mostly perpendicular to c, with 87% of its kinetic energy on Nb (26% on Nb6 and 21% on Nb2) and 13% on S. Under 40 cm⁻¹ the fit can be off by tens of cm⁻¹, and can hide a weak instability.", "A separate calculation of its harmonic spectrum, by frozen waves, found no imaginary mode at its own wavevectors."]}, "run_times": {"this_property": ["Drawing of randomly displaced supercells: 2 s on 4 vCPUs (AMD EPYC).", "r²SCAN single point, 54 runs: from 36 s (87 atoms, 12 k-points) to 3.8 min (145 atoms, 18 k-points) on 16 vCPUs, summing to 85 min.", "phono3py and FourPhonon, phonon Boltzmann transport with three-phonon scattering and randomly sampled four-phonon processes, after a fit of force constants to given forces (29 atoms, 198 three-phonon q-points): 5.0 min on 16 vCPUs (AMD EPYC).", "Together these used 24 vCPU-hours."]}}